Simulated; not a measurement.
{"formula": "Pd5CdAs", "space_group": "P4/mmm", "property": "optical response and colour of a metal", "method": {"name": "r²SCAN", "program": "dft", "known_error": "In our tests on 21 metals, its reflectance near 633 nm missed the measured one by 4 percentage points in the median, but by 19 to 28 in copper, TiN and AuAl₂, and in an earlier test by 38 in VN."}, "notes": ["The spectrum is that of independent particles, without local fields or spin–orbit coupling. The free electrons' damping isn't calculated, but taken as 0.1 eV. The transitions between bands are smeared by 0.1 eV, and their lifetimes, which would smooth peaks and dips, are left out.", "A reflectance is a flat surface's at normal incidence, and the colour is that of its mirror reflection in daylight. They and ε are means over polarisations. The film is free-standing and has that mean ε, and the sunlight is AM1.5G. The sphere is far smaller than the wavelength, and a value for a range is a mean over photon energy.", "The lowest plasmon is taken as the first energy at which ε₁ rises through zero with an ε₂ under 2, or under 5 if that zero is sharp."], "values": {"unscreened_plasma_energy_of_free_electrons_eV": 4.85, "least_unscreened_plasma_energy_over_polarisations_eV": 4.7, "polarisation_of_plasmon_and_onset": "none, as they are those of the mean ε", "lowest_plasmon_eV": null, "interband_onset_eV": null, "reflectance_percent": {"450 nm": 58, "550 nm": 61, "633 nm": 60, "650 nm": 60}, "permittivity_at_633_nm": {"ε1": -5.0, "ε2": 22}, "interband_ε2": {"0.5 eV": 25, "0.75 eV": 34, "1 eV": 40, "1.25 eV": 32, "1.5 eV": 32, "2 eV": 21, "3 eV": 10, "5 eV": 4.6}, "plasmonic_quality_−ε1/ε2_at_633_nm": 0.23, "colour_CIELAB": {"L*": 82, "a*": -1, "b*": 2, "C*": 3}, "sunlight_absorbed_by_an_opaque_piece_percent": 38, "daylight_through_a_10_nm_film_percent": 22, "width_of_hyperbolic_range_eV": 0.0, "absorption_of_a_small_sphere_in_water_um2_per_um3": {"400 to 700 nm": 18, "700 to 1350 nm": 4.5}, "mean_interband_ε2_from_800_to_2500_nm": 34}, "structure": {"cell": {"a": 4.005, "c": 7.043}, "sites": [["Pd", "1a", 0, 0, 0], ["Pd", "4i", 0, 0.5, 0.2896], ["Cd", "1c", 0.5, 0.5, 0], ["As", "1b", 0, 0, 0.5]], "relaxed_in": "r²SCAN", "starting_structure": "a calculated one from the Materials Project"}, "ground_state": {"method": "r²SCAN", "program": "dft", "energy_above_hull_meV_per_atom": 0, "magnetic_order": "none"}, "notes_on_the_results": {"notes": ["The free electrons' plasma energy is 4.85 eV (4.7 across c and 5.1 along c). The mean ε₁ first rises through zero at 5.98 eV, but with an ε₂ of 3.7 that is too damped to count as a plasmon. With such a loss a zero counts only if its width is under a fifth of its energy, and this one's width is 3.89 eV. The mean ε has no plasmon up to 24 eV.", "Up to 8 eV, the mean ε₂ of the transitions between bands has a local peak of 41 at 1.0 eV. It is already over 1 at 0.3 eV, the lowest energy that is looked at, so no onset is given.", "At 633 nm, depending on the polarisation, it reflects 61% across c and 58% along c, a contrast of 2 points by the unrounded values.", "The absorption of a small sphere of it in water has no strong, clear peak between 0.5 and 5 eV, but rises to 81 μm² per μm³ by 5 eV. The sphere's plasmon needs ε₁ near −3.5 and a small ε₂.", "From 7.31 eV to 7.96 eV, ε₁ is negative for one polarisation and positive for another, and that is the widest of several such stretches. But to count as hyperbolic it has to be larger in size than ε₂ in both, and no such range is 0.05 eV wide. Within that stretch it comes nearest at 7.56 eV, where ε is 0.32 + 3.5i across c and −0.29 + 4.0i along c."]}, "run_times": {"this_property": ["r²SCAN single point with independent-particle optics (7 atoms, 512 k-points, 60 empty bands): 8.5 min on 4 vCPUs (AMD EPYC)."]}}